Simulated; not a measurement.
{"formula": "Mg3HgO4", "space_group": "Pmn2_1", "property": "spontaneous polarisation and its reversal", "method": {"name": "r²SCAN, by the Berry phase along a path from a relaxed non-polar structure, at 0 K", "program": "The DFT code, with our own scripts for that structure, the path, the branch and the barrier", "known_error": "In our tests on 22 ferroelectric phases, the polarisation at 0 K was typically 28% from the one measured at finite temperature and usually too high, by half or more in all five with barriers under 5 meV per atom. At worst it was 6.6 times the measured one in SrBi₂Ta₂O₉ and 3.5 times in Sn₂P₂S₆, or 1.9 and 2.3 times other published values, which we took up only after seeing those misses. No measurement tests the barrier or the field."}, "notes": ["The polarisation is the change from the reference, a non-polar structure halfway to the reversed crystal, on the one branch that the Berry phase follows over 7 points of a path from there to the crystal, which are interpolated and not relaxed. It is the charge that this route carries, and one that moves other atoms, or turns whole molecules, can give another size or the opposite sign.", "The reference was relaxed with its symmetry held, and is given with its own axes, origin and order of sites.", "The shifts of the crystal's sites run from the reference to the crystal, and are measured from the mean of the O atoms.", "The ideal field comes from the path's steepest slope of the energy against the polarisation, with the whole crystal turning over at once. Real crystals switch at far lower fields, by moving the walls between domains, if they don't break down first.", "Of six far references that were found, DFT was given only the two that a learned potential, PET-OMat, chose after relaxing each itself. No value here is the potential's.", "References were sought only in the crystal's primitive cell. An antipolar order that needs a larger cell wasn't tried, and could lie far lower, even below the crystal.", "Spin–orbit coupling, which the path leaves out, may narrow the gap along it, and if it closes the gap the polarisation doesn't hold.", "The tests that give the known error had no compound of Hg.", "Beside a near reference, a far one is taken for the top of the polar well only where a firm path with a low barrier leads to it.", "The remaining notes are on the crystal's structure and ground state.", "The gap in r²SCAN is typically 20 to 30% too narrow, by our tests."], "caution": "Some of these results are doubtful; see the notes after them.", "structure": {"cell": {"a": 6.709, "b": 5.802, "c": 5.372}, "sites": [["Mg", "2a", 0, 0.1748, 0], ["Mg", "4b", 0.2488, 0.6645, 0.9991], ["Hg", "2a", 0, 0.8349, 0.4976], ["O", "2a", 0, 0.2065, 0.3661], ["O", "2a", 0, 0.8409, 0.9268], ["O", "4b", 0.225, 0.3499, 0.8647]], "relaxed_in": "r²SCAN", "starting_structure": "a calculated one from the Alexandria database"}, "values": {"spontaneous_polarisation_μC_per_cm2": 76.7, "switching_barrier_upper_bound_meV_per_atom": 59.9, "polar_well_depth_upper_bound_meV_per_atom": 54.6, "ideal_switching_field_upper_bound_MV_per_cm": 28.3, "its_components_along_the_axes_μC_per_cm2": {"c": 76.7}, "quanta_between_branches_μC_per_cm2": {"c": 41.2}, "shifts_along_the_polarisation_Å": {"Mg1": 0.64, "Mg2": 0.64, "Hg": 0.63, "O1": -0.08, "O2": 0.25, "O3": -0.09}, "reference_band_gap_eV": 0.57, "reference_energy_above_the_crystal_meV_per_atom": 54.6, "reference_structure": {"space_group": "Pmmn", "origin_choice": 2, "cell": {"a": 4.432, "b": 7.265, "c": 6.259}, "sites": [["Mg", "2a", 0.25, 0.25, 0.1774], ["Mg", "4e", 0.25, 0.5026, 0.6631], ["Hg", "2b", 0.25, 0.75, 0.1673], ["O", "2a", 0.25, 0.25, 0.8403], ["O", "2b", 0.25, 0.75, 0.799], ["O", "4e", 0.25, 0.024, 0.3492]]}}, "ground_state": {"method": "r²SCAN", "program": "dft", "energy_above_hull_meV_per_atom": 128, "magnetic_order": "none"}, "notes_on_the_results": {"notes": ["The path has a hump, 64% of the way from the crystal to the reference. It may be far smaller or absent on a better path, and another route could be easier. Without the hump, the barrier would be the reference's own height.", "The path has a gap at every point that was calculated.", "The search went on to far references, which take a large shear, or a shift of over 1.2 Å for some atom or 0.56 Å as a root mean square. Their paths' values are printed only for comparison, since a real crystal may well not switch by so long a route.", "A far one, in space group C222_1, lies 33.8 meV per atom above the crystal. Its unrelaxed path's barrier is 810 meV per atom, and it carries 87.9 μC/cm².", "A far one, in space group Pmna, lies 334 meV per atom above the crystal. It gives no polarisation, since it has no gap, or one under 0.15 eV, in r²SCAN (whose gaps are usually too narrow)."]}, "run_times": {"this_property": ["r²SCAN relaxation, 4 runs (16 atoms, 48 k-points): from 7 s (2 steps) to 30 s (12 steps) on 4 vCPUs, summing to 78 s.", "r²SCAN relaxation, 2 runs (16 atoms): 7 s (90 k-points, 3 steps) and 12 s (180 k-points, 5 steps) on 16 vCPUs (Intel Xeon).", "r²SCAN single point, 2 runs (16 atoms): 23 s (200 k-points) and 24 s (180 k-points) on 4 vCPUs (Intel Xeon).", "r²SCAN single point (16 atoms, 420 k-points): 20 s on 16 vCPUs (Intel Xeon).", "r²SCAN single point with band energies, 2 runs (16 atoms): 12 s (120 k-points, bands at 136 k-points) and 15 s (48 k-points, bands at 68 k-points) on 16 vCPUs (Intel Xeon).", "r²SCAN single point with band energies, 2 runs (16 atoms): 10 s (120 k-points, bands at 15 k-points) and 17 s (48 k-points, bands at 4 k-points) on 4 vCPUs.", "r²SCAN single point with Berry-phase polarisation, 9 runs (16 atoms): from 34 s (240 k-points) to 62 s (252 k-points) on 4 vCPUs (Intel Xeon), summing to 7.0 min.", "r²SCAN single point with Berry-phase polarisation, 9 runs (16 atoms, 252 k-points): 10 to 23 s each on 16 vCPUs, summing to 2.9 min.", "The learned potential PET-OMat, screening of polarisation-switching paths (16 atoms, 6 paths): 37 s on 4 vCPUs (AMD EPYC).", "Together these used 1.7 vCPU-hours."]}}